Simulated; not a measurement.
{"formula": "PdAl3", "space_group": "Pnma", "property": "electric field gradients and quadrupole couplings", "method": {"name": "r²SCAN", "program": "our DFT code", "known_error": "In our tests on 74 crystals, 83 quadrupole couplings of various elements lay typically 10% from the measured ones, and within 25% four times in five, though small ones can be far off."}, "notes": ["The gradients are for atoms at rest. Vzz is the tensor's principal value of largest size. A coupling is the size of eQVzz/h, for the isotope's tabulated quadrupole moment Q (Stone, IAEA, INDC(NDS)-0833, 2021). A site's number counts its element's sites in the structure's order.", "The gradient at Pd is what is left of large parts that cancel. In our repeats of gradients over 0.3 × 10²¹ V/m² that passed our other checks, our DFT code's and VASP's sizes differed by over a quarter at 3 of 36 sites of Pd and 12 of 55 of Pt."], "caution": "Some of these results are doubtful; see the notes after them.", "structure": {"cell": {"a": 6.651, "b": 7.796, "c": 5.005}, "sites": [["Pd", "4c", 0.1318, 0.25, 0.0516], ["Al", "4c", 0.0192, 0.25, 0.5651], ["Al", "8d", 0.1683, 0.5437, 0.8402]], "relaxed_in": "r²SCAN", "starting_structure": "a guess, made by putting other elements into another crystal's structure, and relaxing or resizing it with learned potentials"}, "values": {"sites": {"Pd": {"Vzz_1e21_V_per_m2": 1.44, "asymmetry": 0.35, "isotope": "105Pd", "quadrupole_coupling_size_MHz": 22.9, "highest_NQR_line_MHz": 6.72}, "Al1": {"Vzz_1e21_V_per_m2": -1.65, "asymmetry": 0.36, "Vzz_axis": "towards a neighbouring Pd", "isotope": "27Al", "quadrupole_coupling_size_MHz": 5.86, "highest_NQR_line_MHz": 1.72}, "Al2": {"Vzz_1e21_V_per_m2": -1.94, "asymmetry": 0.58, "Vzz_axis": "at 14° to its shortest bond (to Pd)", "isotope": "27Al", "quadrupole_coupling_size_MHz": 6.86, "highest_NQR_line_MHz": 1.95}}}, "ground_state": {"method": "r²SCAN", "program": "our DFT code", "energy_above_hull_meV_per_atom": 25, "magnetic_order": "none"}, "notes_on_the_results": {"notes": ["By Löwdin's projections, Al1's p orbital along the axis of Vzz holds 0.77 electrons, and the two across it 0.67 each on average; Al2's p orbital along the axis of Vzz holds 0.79 electrons, and the two across it 0.69 each on average. These counts move charge from anions to cations, so they compare only between sites with like neighbours, and to about 0.03 electron. In our tests an imbalance of under 0.2 electron followed the gradient poorly.", "At Pd, a coarser mesh of k-points may change the gradient by up to a quarter, or by 0.04 × 10²¹ V/m² where it is small."]}, "run_times": {"this_property": ["Our DFT code, r²SCAN single point with electric field gradients, 2 runs (16 atoms): 7 s (350 k-points) and 13 s (756 k-points) on 16 vCPUs.", "Our DFT code, r²SCAN single point (16 atoms, 350 k-points): 13 s on 16 vCPUs (Intel Xeon).", "Together these used 8.8 vCPU-minutes."]}}